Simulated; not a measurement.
{"formula": "Ca2CuTaO6", "space_group": "P2_1/m", "property": "orbital make-up of the electronic states", "method": {"name": "r²SCAN, with Löwdin's projections of the states", "program": "our DFT code", "known_error": "In our tests on 61 crystals, our DFT code and VASP agreed within 0.05 eV on a centre and 1 point on a share nine times in ten, but another choice of orbitals often changes a share by 10 to 60% of itself, and typically moves a centre by 0.1 eV, or by 0.3 for an early metal's d and 0.7 for a metal's p."}, "notes": ["Our DFT code projects the states on free atoms' orbitals, made orthogonal by Löwdin's method, and our own script averages over energy, so counts and shares are approximate.", "A shell's centre is the mean energy of the middle 80% of its filled states, over all its element's atoms, and its marks are the means around their 10% and 90% points. Its count includes its share of the bonds, so a formally empty shell has one too.", "What a shell has below the lowest energy that is counted, as in the 2s bands of N, O and F, is left out, so its count can be short.", "Energies are from the Fermi level, and states are counted down to −12 eV. A shell may have gaps between its marks, so its centre is a mean and needn't be a level. Weight in a distant band can pull a mark far out, and the centre too.", "Densities of states are of both spins, and are converged to about 5%, except beside narrow peaks and in dips. Those at the Fermi level are averaged over about 0.1 eV, so beside a steep edge they take in its tail.", "The rest of the states lies in shells that aren't named, such as most elements' outer s, or in no orbital, as between the atoms. Most metals' empty p shells aren't projected on, so their neighbours' counts and shares take in part of that weight.", "The empty d shell of Ca is projected on for the shares, and not for the counts.", "The d shell of Ca is wide enough to take in part of the neighbours' states, so its weight at the Fermi level can be too high.", "These states are calculated without spin–orbit coupling, which would split Ta 5d."], "caution": "The crystal's structure or ground state is in some doubt; see the notes after the results.", "structure": {"cell": {"a": 5.526, "b": 7.495, "c": 5.807, "beta": 99.09}, "sites": [["Ca", "2e", 0.0077, 0.25, 0.5765], ["Ca", "2e", 0.5347, 0.25, 0.0559], ["Cu", "2a", 0, 0, 0], ["Ta", "2d", 0.5, 0, 0.5], ["O", "2e", 0.0997, 0.25, 0.979], ["O", "2e", 0.3965, 0.25, 0.4683], ["O", "4f", 0.2288, 0.5477, 0.6681], ["O", "4f", 0.2937, 0.5482, 0.1897]], "relaxed_in": "r²SCAN", "starting_structure": "a calculated one from the Alexandria database"}, "values": {"filled_shells": {"Cu 3d": {"electrons_per_atom": 9.1, "centre_eV": -2.79, "lower_mark_eV": -4.9, "upper_mark_eV": -0.8}, "Ta 5d": {"electrons_per_atom": 2.4, "centre_eV": -4.13, "lower_mark_eV": -5.7, "upper_mark_eV": -2.0}, "O 2p": {"electrons_per_atom": 5.1, "centre_eV": -2.54, "lower_mark_eV": -5.0, "upper_mark_eV": -0.8}}, "states_at_the_fermi_level_per_eV_per_atom": 0.055, "mean_states_per_eV_per_atom_in_ranges_from_the_fermi_level": {"−1.5 to 0 eV": 0.86, "−0.3 to 0 eV": 0.27, "0 to 0.3 eV": 0.086, "0 to 1.5 eV": 0.12}, "shares_at_the_fermi_level_percent": {"O 2p": 63, "Cu 3d": 31, "Ca 3d": 1, "Ta 5d": 1, "the rest": 4}, "states_at_the_fermi_level_per_eV_per_atom_of_its_element": {"Ca 3d": 0.003, "Cu 3d": 0.17, "Ta 5d": 0.004, "O 2p": 0.057}}, "ground_state": {"method": "r²SCAN", "program": "our DFT code", "energy_above_hull_meV_per_atom": 97, "magnetic_order": "none"}, "notes_on_the_results": {"notes": ["Within 1.5 eV of the Fermi level the density of states, per eV and atom and averaged over about 0.1 eV, is highest (1.46) at −1.10 eV. It stays above half of that from −2.33 to −0.58 eV, which reaches beyond those 1.5 eV. Within 1.5 eV of the Fermi level it is lowest (0.042) at +0.05 eV.", "The remaining notes are on the crystal's structure and ground state.", "The ground state's bands, in r²SCAN, touch or overlap only slightly, and that functional can close a real gap."]}, "run_times": {"this_property": ["Our DFT code, r²SCAN single point with density of states, 2 runs (20 atoms, 210 k-points, 1,296-point k-mesh for the density of states): 73 to 74 s each on 16 vCPUs (Intel Xeon).", "Of these, the runs added for the analysis of the shells (methods run: r²SCAN) used 19 vCPU-minutes.", "Of these, the runs added for the analysis of the Fermi level (methods run: r²SCAN) used 20 vCPU-minutes.", "A calculation may also rest on runs that weren't added for it."]}}